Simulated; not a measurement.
{"formula": "FeRuSb6", "space_group": "C2/m", "property": "Mössbauer parameters", "of": {"nucleus": "99Ru"}, "method": {"name": "r²SCAN+rVV10", "program": "dft", "known_error": "In our tests its isomer shifts missed 11 measured ones by 0.06 mm/s on average, of a range of 1.9."}, "notes": ["The parameters are for atoms at rest. Velocities are for the γ ray of 89.4 keV. The coupling is eQVzz, for the excited level's tabulated quadrupole moment Q of +231 mb (Stone, IAEA, INDC(NDS)-0833, 2021).", "The hyperfine field rests on the calculated magnetic order, leaves out its orbital and dipolar parts, which can be as large, and isn't given as a value. In our tests on two oxides, with parallel spins, it was 0.9 and 2.9 times the measured one.", "The isomer shift is against Ru metal, from the density at the nucleus by a straight line that is fitted to the measured shifts of 11 sites. Four of those are complex ions, which we calculated in salts of our own choice. We haven't compared this nucleus's calculated couplings with measured ones.", "Spin–orbit coupling is left out, which can move the gradients at and beside Sb. In our tests it moved some heavy elements' by next to nothing, and Bi's in Bi₂Se₃ by over half.", "The gradients are those of the magnetic state, whose order, uneven filling of the orbitals or slight distortion can give a site a gradient or an asymmetry that the structure's symmetry forbids.", "The remaining notes are on the crystal's structure and ground state.", "r²SCAN puts the magnetic metals Cr, Fe and Co too low in energy beside many of their compounds, so one that has been made can seem unstable, most of all where that element is among its competing phases.", "r²SCAN+rVV10 can give a metal moments that are too large, or that the real one lacks, and can choose the wrong order."], "caution": "The crystal's structure or ground state is in some doubt; see the notes after the results.", "structure": {"cell": {"a": 13.129, "b": 9.268, "c": 9.286, "beta": 135.12}, "sites": [["Fe", "4e", 0.25, 0.25, 0], ["Ru", "4f", 0.25, 0.25, 0.5], ["Sb", "4i", 0.1661, 0, 0.3203], ["Sb", "4i", 0.1588, 0, 0.0036], ["Sb", "8j", -0.0004, 0.3448, 0.8382], ["Sb", "8j", 0.1558, 0.1612, 0.6546]], "relaxed_in": "r²SCAN+rVV10", "starting_structure": "a calculated one from the Alexandria database"}, "values": {"sites": {"Ru": {"isomer_shift_mm_per_s": -0.45, "quadrupole_coupling_mm_per_s": -0.12, "Vzz_1e21_V_per_m2": -1.54, "asymmetry": 0.79, "Vzz_axis": "at 17° to its shortest bond (to Sb)", "contact_hyperfine_field_T": null}}}, "ground_state": {"method": "r²SCAN+rVV10", "program": "dft", "energy_above_hull_meV_per_atom": 38, "magnetic_order": "antiferromagnetic"}, "notes_on_the_results": {"notes": ["At Ru the calculation gives a contact hyperfine field of size 0.3 T.", "By Löwdin's projections, Ru's d orbitals hold 7.64 electrons, and dxy + dx²−y² − (dxz + dyz)/2 − dz² is −0.04, with z along the axis of Vzz. These counts move charge from anions to cations, so they compare only between sites with like neighbours, and to about 0.03 electron. A positive imbalance makes Vzz more positive, but uneven p orbitals, which aren't counted, often outweigh it.", "The remaining notes are on the crystal's structure and ground state.", "The ground state's bands, in r²SCAN+rVV10, touch or overlap only slightly, and that functional can close a real gap."]}, "run_times": {"this_property": ["r²SCAN+rVV10 single point with electric field gradients, 2 runs (32 atoms, spin-polarised): 3.1 min (90 k-points) and 3.8 min (128 k-points) on 16 vCPUs (AMD EPYC).", "r²SCAN+rVV10 single point (32 atoms, 108 k-points, spin-polarised): 7.0 min on 16 vCPUs (Intel Xeon).", "Together these used 3.7 vCPU-hours."]}}